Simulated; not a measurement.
{"formula": "MgPtBi", "space_group": "F-43m", "property": "relaxed structure and formation energy", "method": {"name": "r²SCAN", "program": "dft", "known_error": "On compounds other than oxides and halides in our tests, it missed measured formation enthalpies by 0.06 eV per atom and volumes by 1.6% on average. Its competing phases and elements may have used any of our builds. Put on one zero, their energies agreed within 0.13 meV per atom in nine of ten, but about one magnetic run in fifty ended in another state."}, "notes": ["A learned potential took the relaxation's first steps, and DFT finished it. No distortion of lower symmetry was looked for, except any that an order of spins or orbitals brings, so the crystal may be unstable against one.", "The values with spin–orbit coupling rest on a further run, with no atom moved. All the others leave it out. In our tests on four compounds of Pb, formation energies lay 0.12 eV per atom below measured enthalpies on average without the coupling, and 0.03 below with it.", "The hull is built from a list of measured and predicted phases of these elements, in the same method. Most of those were relaxed by a learned potential and then loosely by DFT, which in a few left the potential's cell as it was.", "In our tests the cohesive energies of 22 transition metals missed by 0.4 eV per atom on average, and a compound carries its elements' errors in proportion.", "Without spin–orbit coupling, which lowers free atoms of Tl, Pb, Bi and Po, the cohesive energy is too high.", "The states at the Fermi level are averaged over about 0.1 eV.", "The formation energy is relative to hcp Mg, fcc Pt and rhombohedral Bi.", "Our list of phases has no other structure of this formula, so none was compared."], "values": {"formation_energy_eV_per_atom": -0.601, "energy_above_hull_meV_per_atom": 7, "cohesive_energy_eV_per_atom": 3.83, "band_gap_eV": 0.0, "states_at_fermi_level_per_eV_per_atom": 0.37, "unenhanced_sommerfeld_coefficient_mJ_per_K2_per_mol_of_atoms": 0.87, "density_g_per_cm3": 10.53, "volume_Å3_per_atom": 22.51, "magnetic_order": "none", "formation_energy_with_spin_orbit_eV_per_atom": -0.529, "band_gap_with_spin_orbit_eV": 0.0, "states_at_fermi_level_with_spin_orbit_per_eV_per_atom": 0.35, "dimensions_of_bonding": 3, "is_polar": false, "nearest_neighbours_Å": {"Mg–Pt": 2.8, "Pt–Bi": 2.8}, "neighbours": {"Mg": "4 Pt at 2.80 Å and 6 Bi at 3.23 Å", "Pt": "4 Mg at 2.80 Å and 4 Bi at 2.80 Å", "Bi": "4 Pt at 2.80 Å and 6 Mg at 3.23 Å"}, "lowest_mixture_of_other_formulas": [{"formula": "MgPt", "space_group": "P4/mmm", "share_of_atoms": 0.667, "formation_energy_eV_per_atom": -0.912, "structure_is_by_analogy": true}, {"formula": "Bi", "share_of_atoms": 0.333}], "energy_above_that_mixture_meV_per_atom": 7}, "structure": {"cell": {"a": 6.465}, "sites": [["Mg", "4a", 0, 0, 0], ["Pt", "4c", 0.25, 0.25, 0.25], ["Bi", "4b", 0.5, 0.5, 0.5]], "relaxed_in": "r²SCAN", "before_relaxation": {"source": "a calculated one, made by putting other elements into a structure from the Materials Project or the Crystallography Open Database and relaxing it with the learned potential PET-OMat", "space_group": "F-43m", "cell": {"a": 6.525}, "sites": [["Mg", "4a", 0, 0, 0], ["Pt", "4c", 0.25, 0.25, 0.25], ["Bi", "4b", 0.5, 0.5, 0.5]]}}, "notes_on_the_results": {"notes": ["The relaxed crystal is itself among the listed phases, one built by analogy with a form of MgPtSb.", "No lower state came from starting with parallel spins."]}, "run_times": {"relaxation_and_ground_state": ["r²SCAN single point, 4 runs (3 atoms): from 4 s (5×5×5 k-mesh, spin-polarised) to 7 s (8×8×8 k-mesh, light settings) on 4 vCPUs, summing to 22 s.", "r²SCAN relaxation, 2 runs (3 atoms): 5 s (8×8×8 k-mesh, 3 steps) and 12 s (15×15×15 k-mesh, 4 steps) on 4 vCPUs (Intel Xeon 6975P-C).", "r²SCAN single point with band energies (3 atoms, 9×9×9 k-mesh, bands at 132 k-points): 5 s on 4 vCPUs (AMD EPYC 9R45).", "r²SCAN single point with density of states (3 atoms, 13×13×13 k-mesh): 7 s on 4 vCPUs (Intel Xeon 6975P-C).", "r²SCAN+SOC single point with density of states (3 atoms, 13×13×13 k-mesh): 21 s on 4 vCPUs (Intel Xeon 6975P-C).", "Together these used 4.8 vCPU-minutes."]}}